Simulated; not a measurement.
{"formula": "Rh6SiB3", "space_group": "P2_1/m", "property": "Bader charges", "method": {"name": "r²SCAN, with Bader's analysis of the density", "program": "our DFT code", "known_error": "In our tests on over 100 crystals, our DFT code's and VASP's mean charges of an element differed by 0.01 e in the median, and by about 0.3 e at most, in perchlorates, where our DFT code's match a calculation with all the electrons."}, "notes": ["Sites are numbered by element in the order of the structure's list, and are given only where an element's atoms differ by 0.05 e or more.", "A Bader charge is not an oxidation state: in a salt it's usually smaller, and in an alloy it also counts how the atoms share the space.", "Our own script averages the atoms' charges, and gives any maximum of the density on a bond between two like atoms of a non-metal or metalloid to those atoms.", "Electrons between the atoms, as in an electride, count as an atom's unless the density has a maximum there."], "structure": {"cell": {"a": 8.865, "b": 3.388, "c": 8.418, "beta": 109.65}, "sites": [["Rh", "2e", 0.0594, 0.25, 0.3935], ["Rh", "2e", 0.217, 0.25, 0.779], ["Rh", "2e", 0.4081, 0.25, 0.5718], ["Rh", "2e", 0.4374, 0.25, 0.0964], ["Rh", "2e", 0.7315, 0.25, 0.7275], ["Rh", "2e", 0.9099, 0.25, 0.0509], ["Si", "2e", 0.7835, 0.25, 0.4276], ["B", "2e", 0.4145, 0.25, 0.3298], ["B", "2e", 0.6685, 0.25, 0.0536], ["B", "2e", 0.9846, 0.25, 0.815]], "relaxed_in": "r²SCAN", "starting_structure": "a calculated one from the Alexandria database"}, "values": {"mean_charges_e": {"Rh": -0.23, "Si": 0.97, "B": 0.14}, "charges_of_unlike_sites_e": {"Rh1": -0.36, "Rh2": -0.3, "Rh3": -0.37, "Rh4": -0.11, "Rh5": -0.13, "Rh6": -0.14}, "mean_basin_volumes_Å3": {"Rh": 14.9, "Si": 9.4, "B": 6.8}}, "ground_state": {"method": "r²SCAN", "program": "our DFT code", "energy_above_hull_meV_per_atom": 62, "magnetic_order": "none"}, "run_times": {"this_property": ["Our DFT code, r²SCAN single point with Bader charges (20 atoms, 384 k-points): 53 s on 16 vCPUs (Intel Xeon)."]}}